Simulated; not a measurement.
{"formula": "Cs2RhBr4F2", "space_group": "I4/mmm", "property": "magnetic ground state among collinear orders", "method": {"name": "r²SCAN+rVV10", "program": "dft", "known_error": "On insulators without a U in our tests, it told rightly whether a magnet has a net moment or is an antiferromagnet in 124 of 135, missed measured ordered moments by 0.4 μB on average, and gave an order to 9 of 22 that really have none. Its competing phases and elements may have used any of our builds. Put on one zero, their energies agreed within 0.13 meV per atom in nine of ten, but about one magnetic run in fifty ended in another state."}, "notes": ["The moments are spins alone, and a site's is that within a sphere whose radius is about 0.4 of its atom's shortest bond. That holds only a third to three quarters of a 4d or 5d ion's spin.", "Without a U, the gap in r²SCAN+rVV10 of a compound with moments on an open d shell can be several times too narrow."], "caution": "Some of these results are doubtful; see the notes after them.", "values": {"magnetic_order": "ferromagnetic", "kind_of_order_is_decided_in_this_method": false, "net_moment_μB_per_formula_unit": 1.0, "magnetisation_T": 0.043, "site_moments_μB": {"Rh": 0.58, "Br": [0.03, -0.03], "F": 0.07}, "list_of_orders_from_another_structure_or_filling": [{"order": "spins opposed in half of the Rh–Rh pairs at 7.20 Å and half at 7.30 Å", "energy_meV_per_magnetic_atom": -77}, {"order": "spins opposed in all of the Rh–Rh pairs at 7.20 Å and half at 7.30 Å", "energy_meV_per_magnetic_atom": -70}, {"order": "parallel spins", "energy_meV_per_magnetic_atom": 0}, {"order": "spins opposed in none of the Rh–Rh pairs at 7.20 Å and all at 7.30 Å", "energy_meV_per_magnetic_atom": 14.3}]}, "structure": {"cell": {"a": 7.225, "c": 10.479}, "sites": [["Cs", "4d", 0, 0.5, 0.25], ["Rh", "2a", 0, 0, 0], ["Br", "8h", 0.2426, 0.2426, 0], ["F", "4e", 0, 0, 0.1833]], "relaxed_in": "r²SCAN+rVV10", "starting_structure": "a calculated one, made by putting other elements into a structure from the Materials Project or the Crystallography Open Database and relaxing it with the learned potential PET-OMat"}, "ground_state": {"method": "r²SCAN+rVV10", "program": "dft", "energy_above_hull_meV_per_atom": 75}, "notes_on_the_results": {"notes": ["By their coarse meshes of k-points, the list's energies can be several meV off.", "The magnetic order is undecided, since the lowest states are too close to rank with confidence. One of them has opposed spins and no net moment, and the values are for another.", "No state is clearly lower than this one, of those found from seven collinear starts. The list's distances and energies, per Rh, are from rougher runs with fewer k-points, on the structure to which parallel spins first relaxed. With the two compared states relaxed and with the full k-points, the best other state (spins opposed in all of the pairs at 7.20 Å and half at 7.30 Å) lies 0.2 meV per Rh lower. That is so slight that parallel spins are shown by convention. The list leaves out the state without moments, which lies at +145.", "Parallel spins gain 80 meV per Rh on leaving the crystal's symmetry, under which the electrons share a degenerate level's orbitals equally. That comes from filling some of those orbitals rather than others, together with the distortion, and mostly from the filling if the atoms hardly move.", "A distortion to a lower symmetry strains the crystal by up to 1.3% and shifts atoms by up to 0.02 Å, which is averaged out in the structure that is given.", "The list is from before parallel spins gained 80 meV per Rh, so its differences hold much of that gain, and aren't couplings of the spins.", "The ground state leaves out spin–orbit coupling, which is strong on Rh, and can change or remove the moments, and with them the order and any gap."]}}